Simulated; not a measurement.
{"formula": "Zn2TiF8", "space_group": "C2/m", "property": "elastic stiffness", "method": {"name": "r²SCAN, from the stresses under strains of about 1% with the atoms relaxed, at 0 K", "program": "dft", "known_error": "In our tests of r²SCAN on semiconductors and insulators without moments, the bulk modulus was typically 6% from the measured one (167 crystals), and the shear modulus 4%, mostly too high (57)."}, "notes": ["The constants are the independent ones, in Voigt's notation, with x along a and y in the plane of a and b.", "The first three moduli are a polycrystal's, as Hill's means of Reuss's and Voigt's bounds, and they give the sound speeds and the Debye temperature. The hydrostatic bulk modulus is a single crystal's, in the limit of zero pressure. The minimum conductivity is Cahill's estimate of what vibrations alone would carry in the same solid fully disordered, at high temperature, and isn't the crystal's.", "An elastically stable crystal can still have unstable vibrations.", "The remaining notes are on the crystal's structure and ground state.", "The gap of a halide in r²SCAN is typically 25 to 35% too narrow, by our tests."], "caution": "Some of these results are doubtful; see the notes after them.", "structure": {"cell": {"a": 9.083, "b": 6.737, "c": 4.235, "beta": 92.5}, "sites": [["Zn", "4i", 0.3784, 0, 0.7343], ["Ti", "2a", 0, 0, 0], ["F", "4i", 0.164, 0, 0.7459], ["F", "4i", 0.4006, 0, 0.2475], ["F", "8j", 0.0971, 0.1995, 0.2355]], "relaxed_in": "r²SCAN", "starting_structure": "a calculated one from the Alexandria database"}, "values": {"bulk_modulus_GPa": 78.1, "shear_modulus_GPa": 28.5, "young_modulus_GPa": 76.2, "poisson_ratio": 0.34, "elastically_stable": true, "elastic_constants_GPa": {"C11": 148, "C12": 36.4, "C13": 63.0, "C22": 193, "C23": 40.6, "C33": 122, "C44": 26.5, "C55": 16.1, "C66": 19.6, "C15": -22.9, "C25": -3.1, "C35": -6.1, "C46": 2.3}, "density_g_per_cm3": 4.24, "hydrostatic_bulk_modulus_GPa": 73.6, "bulk_modulus_bounds_GPa": [73.6, 82.5], "shear_modulus_bounds_GPa": [23.0, 34.0], "universal_anisotropy_index": 2.5, "bulk_over_shear_modulus": 2.74, "young_moduli_along_x_y_z_GPa": [89.5, 177, 90.8], "linear_compressibilities_along_x_y_z_per_TPa": [5.51, 3.3, 4.77], "longitudinal_sound_speed_km_per_s": 5.23, "transverse_sound_speed_km_per_s": 2.59, "mean_sound_speed_km_per_s": 2.91, "debye_temperature_K": 381, "minimum_lattice_thermal_conductivity_W_per_m_K": 1.1}, "ground_state": {"method": "r²SCAN", "program": "dft", "energy_above_hull_meV_per_atom": 59, "magnetic_order": "none"}, "notes_on_the_results": {"notes": ["The crystal is so anisotropic that its polycrystal's shear modulus, and what follows from that, is only a rough guide."]}, "run_times": {"this_property": ["r²SCAN relaxation in a fixed cell for the elastic constants, 9 runs (11 atoms, 147 k-points): from 6 s (1 step) to 13 s (5 steps) on 16 vCPUs, summing to 90 s."]}}